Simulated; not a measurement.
{"formula": "Sr3Ag2Bi3", "space_group": "Cmcm", "property": "plasma frequency and Fermi velocity", "method": {"name": "r²SCAN+rVV10", "program": "The DFT code and BoltzTraP2 26.3.1", "known_error": "In our tests on 28 metals, its plasma frequencies missed the measured ones by 13% in the median and were mostly too high, most of all in the magnets Fe and FeSn, at 1.7 and 2.6 times the measured."}, "notes": ["BoltzTraP2 interpolated the bands from 574 irreducible k-points. The sums over the Fermi surface are at 300 K, without spin–orbit coupling. The plasma frequency is Drude's, unscreened. All electrons are taken to have one mean free path λ, which isn't calculated. Correlations that make electrons heavier are left out."], "structure": {"cell": {"a": 4.825, "b": 12.367, "c": 16.538}, "sites": [["Sr", "4c", 0, 0.1534, 0.25], ["Sr", "8f", 0, 0.4185, 0.1028], ["Ag", "8f", 0, 0.2725, 0.6038], ["Bi", "4c", 0, 0.8615, 0.25], ["Bi", "8f", 0, 0.1265, 0.0463]], "relaxed_in": "r²SCAN+rVV10", "starting_structure": "a calculated one from the Alexandria database"}, "values": {"plasma_frequency_eV": 1.92, "rms_fermi_velocity_1e5_m_per_s": 3.81, "resistivity_times_mean_free_path_1e-16_ohm_m2": 53.0, "lowest_plasma_frequency_eV": 1.74, "highest_plasma_frequency_eV": 2.15, "resistivity_times_mean_free_path_along_best_axis_1e-16_ohm_m2": 41.1, "resistivity_times_mean_free_path_along_worst_axis_1e-16_ohm_m2": 68.8}, "ground_state": {"method": "r²SCAN+rVV10", "program": "dft", "energy_above_hull_meV_per_atom": 66, "magnetic_order": "none"}, "notes_on_the_results": {"notes": ["The plasma frequency is 2.15 eV along a, 1.87 along b and 1.74 along c, with a root mean square of 1.92. On their own k-mesh, these sums have 0.30 states per eV and atom at the Fermi level.", "The resistivity times λ is 41.1 × 10⁻¹⁶ Ω m² along a, 56.4 along b and 68.8 along c, with a harmonic mean of 53.0."]}, "run_times": {"this_property": ["r²SCAN+rVV10 single point with band energies, 7 runs (16 atoms, 96 k-points): from 39 s (bands at 96 k-points) to 2.6 min (bands at 574 k-points) on 16 vCPUs (Intel Xeon), summing to 11 min.", "BoltzTraP2, band interpolation and Boltzmann transport, 4 runs (16 atoms): from 2 s (6 bands, 42 irreducible k-points) to 3 s (7 bands, 574 irreducible k-points) on 4 vCPUs (AMD EPYC), summing to 10 s.", "Together these used 2.8 vCPU-hours."]}}